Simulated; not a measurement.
{"material": "amorphous Si₈₈Y₁₂ oxide", "family": "silicate glasses and oxynitrides", "design": {"base": "Si", "second": "Y", "second_percent": 12, "third": null, "third_percent": 0, "fourth": null, "fourth_percent": 0, "nitrogen": 0}, "nominal_atomic_percent": {"O": 65.99, "Si": 29.93, "Y": 4.08}, "method": "One cell of this glass, which learned potentials quenched from the melt and DFT then relaxed. One cell's values scatter about the glass's. Springs kept the hot anions from pairing. So fast a quench leaves more disorder than a real glass has, and the composition may really crystallise or unmix. VASP then calculated the cells in r²SCAN+rVV10 at one k-point, without spin. A cell counts as relaxed if no force is over 0.15 eV/Å. A learned potential proposes how the ions follow a strain or a field, and directions in which it slides are pinned. That can leave one cell's modulus a fifth too high. The moduli are Voigt's averages, an upper bound. Neighbours are counted within 1.32 times the cation's usual distance to its three nearest anions, and their means are over the cations. The mean bond length averages each kind of bond's median. The formation energy is from the elements' crystals and molecules, whose runs had their own cutoff and k-meshes, with no correction. The electrons' responses are plain r²SCAN's. The spectrum is of independent electrons on a finer mesh, with the empty bands raised by HSE06's shift. Tauc's line is fitted where α is 30,000 to 200,000 per cm, and no gap is given where it ends well below the cells' lowest transitions. The index is at 633 nm, from ε∞ in a finite field, with that spectrum's dispersion.", "check_against_measurements": {"summary": "Against measurements on dense films and bulk glasses of oxides and oxynitrides, this method's mean error, and its root-mean-square error in a change, were: density 1% low and 5% (45 cases); Young's modulus 18% low and 21% (29 cases); index 1% high and 3% (34 cases); dielectric constant κ 3% low and 37% (76 cases); Tauc gap 13% low and 23% (31 cases, and 1 with no value). Over amorphous materials of all sorts, they were 1% high and 2% for 50 bond lengths, and 1% high and 13% for 53 coordination numbers. No formation energy or thermal conductivity was compared.", "properties": {"density": {"bar": "met", "least_change_taken_as_resolved": "12%"}, "Young's modulus": {"bar": "missed, with an error in a change of 21% (23% among films), against a bar of 11% and 64% for predicting no change", "least_change_taken_as_resolved": "26%"}, "refractive index": {"bar": "missed, with an error in a change of 4.1% among films, against a bar of 3.5% and 19% for predicting no change", "least_change_taken_as_resolved": "7%"}, "dielectric constant κ": {"bar": "missed, with an error in a change of 37% (45% among films), against a bar of 15% and 90% for predicting no change", "least_change_taken_as_resolved": "57%"}, "Tauc gap": {"bar": "missed, with an error in a change of 23%, against a bar of 9% and 39% for predicting no change", "least_change_taken_as_resolved": "26%"}, "mean bond length": {"bar": "missed, with an error in a change of 2.7% among films, against a bar of 2% and 22% for predicting no change", "least_change_taken_as_resolved": "4%"}, "mean coordination number": {"bar": "missed, with an error in a change of 13% (15% among films), against a bar of 10% and 69% for predicting no change", "least_change_taken_as_resolved": "17%"}}}, "atoms_in_the_cell": {"O": 66, "Si": 30, "Y": 4}, "density_g_per_cm3": 2.648, "mean_coordination": 4.206, "mean_bond_length_angstrom": 1.727, "formation_energy_ev_per_atom": -3.035, "static_dielectric_constant": 6.025, "refractive_index": 1.543, "tauc_gap_ev": 6.452, "electronic_dielectric_constant": 2.35, "hse06_gap_between_levels_at_gamma_ev": 5.894, "failures": ["It gave no elastic constants. They came out unstable, which this method's noise can cause."], "structure_from_the_learned_potential": {"cubic_cell_side_angstrom": 11.256, "positions_angstrom": {"O": [[3.271, 7.806, 4.364], [9.809, 5.97, 5.092], [4.188, 2.6, 4.448], [9.073, 3.166, 3.868], [7.056, 8.921, 2.368], [8.057, 11.201, 0.429], [1.339, 1.088, 10.141], [10.996, 1.306, 3.764], [0.229, 8.317, 9.645], [3.77, 5.047, 8.977], [7.093, 5.78, 0.447], [9.559, 4.879, 0.871], [4.788, 7.759, 1.735], [0.955, 7.478, 0.749], [2.288, 5.018, 11.169], [10.859, 2.994, 1.825], [10.519, 8.163, 6.269], [1.95, 3.382, 8.186], [2.685, 7.359, 9.975], [9.339, 9.566, 8.833], [8.845, 0.077, 4.537], [1.965, 9.773, 10.917], [10.536, 2.811, 10.534], [6.449, 11.254, 5.465], [6.614, 2.336, 3.551], [8.356, 2.501, 0.819], [9.158, 7.094, 9.565], [11.229, 10.47, 7.166], [6.706, 6.399, 9.066], [10.87, 2.626, 7.019], [4.789, 6.069, 10.964], [5.278, 10.235, 0.876], [10.594, 0.316, 0.239], [7.88, 2.19, 6.039], [8.643, 0.043, 7.094], [10.252, 0.813, 8.928], [1.979, 3.081, 5.66], [8.396, 8.18, 4.656], [6.266, 6.84, 3.918], [4.704, 0.919, 2.549], [9.881, 10.454, 2.381], [0.161, 4.104, 3.988], [8.668, 4.743, 8.344], [1.861, 8.903, 6.229], [4.71, 3.584, 2.101], [4.281, 2.322, 8.908], [3.567, 5.206, 4.832], [9.602, 9.072, 0.13], [3.389, 0.67, 0.334], [2.819, 5.891, 2.519], [6.912, 4.501, 5.168], [3.291, 11.106, 9.082], [1.06, 6.405, 4.335], [6.46, 8.219, 11.039], [8.584, 6.849, 2.409], [8.165, 6.964, 6.975], [5.594, 11.124, 7.948], [4.35, 9.786, 5.734], [7.388, 4.584, 2.611], [4.197, 7.393, 6.733], [3.962, 0.947, 6.649], [4.254, 3.902, 6.805], [0.005, 10.065, 4.585], [7.781, 1.791, 9.625], [0.567, 5.008, 6.525], [5.938, 1.441, 0.256]], "Si": [[9.231, 7.342, 5.759], [8.216, 5.517, 1.591], [8.266, 6.249, 8.501], [5.125, 11.048, 6.341], [3.288, 5.882, 10.276], [0.949, 3.436, 6.901], [9.88, 10.801, 7.975], [10.256, 11.092, 3.819], [7.511, 3.596, 4.003], [1.488, 8.229, 10.689], [5.852, 8.798, 1.233], [11.027, 1.254, 10.275], [5.055, 2.397, 3.092], [7.517, 7.722, 3.357], [7.508, 1.4, 11.128], [7.92, 0.633, 5.732], [4.283, 0.819, 8.273], [9.758, 3.236, 0.646], [2.481, 11.234, 10.468], [3.412, 8.476, 5.864], [9.904, 8.495, 9.898], [9.478, 10.54, 0.82], [0.337, 9.381, 6.026], [3.549, 3.631, 8.277], [4.845, 0.503, 1.003], [2.664, 6.371, 4.032], [6.266, 6.688, 10.604], [10.562, 2.82, 3.44], [3.465, 3.617, 5.397], [0.042, 5.354, 5.051]], "Y": [[0.98, 5.53, 1.436], [5.071, 5.67, 2.119], [8.858, 2.644, 7.93], [5.739, 6.066, 5.983]]}}, "structure_relaxed_by_dft": {"cubic_cell_side_angstrom": 11.223, "positions_angstrom": {"O": [[3.271, 7.784, 4.351], [9.768, 5.945, 5.068], [4.22, 2.583, 4.463], [9.064, 3.16, 3.84], [7.034, 8.94, 2.375], [8.024, 11.168, 0.437], [1.331, 1.074, 10.066], [10.989, 1.293, 3.753], [0.228, 8.312, 9.591], [3.769, 5.043, 8.943], [7.085, 5.757, 0.432], [9.544, 4.875, 0.879], [4.8, 7.731, 1.741], [0.927, 7.443, 0.728], [2.28, 4.996, 11.123], [10.847, 2.975, 1.809], [10.501, 8.121, 6.275], [1.948, 3.359, 8.164], [2.679, 7.352, 9.939], [9.281, 9.533, 8.793], [8.828, 0.083, 4.511], [1.944, 9.75, 10.903], [10.508, 2.818, 10.489], [6.414, 0.024, 5.413], [6.619, 2.305, 3.513], [8.335, 2.499, 0.819], [9.138, 7.058, 9.543], [11.183, 10.447, 7.149], [6.679, 6.385, 9.032], [10.828, 2.604, 6.989], [4.772, 6.06, 10.94], [5.239, 10.206, 0.836], [10.558, 0.324, 0.234], [7.856, 2.21, 5.985], [8.591, 0.06, 7.061], [10.187, 0.814, 8.902], [1.973, 3.062, 5.638], [8.389, 8.188, 4.65], [6.252, 6.846, 3.941], [4.675, 0.891, 2.565], [9.865, 10.409, 2.37], [0.175, 4.1, 3.971], [8.637, 4.717, 8.325], [1.863, 8.874, 6.227], [4.69, 3.561, 2.103], [4.287, 2.313, 8.888], [3.554, 5.181, 4.801], [9.573, 9.041, 0.124], [3.347, 0.693, 0.355], [2.804, 5.878, 2.501], [6.865, 4.48, 5.143], [3.321, 11.051, 9.084], [1.056, 6.405, 4.34], [6.463, 8.203, 11.009], [8.541, 6.854, 2.402], [8.14, 6.938, 6.953], [5.612, 11.113, 7.915], [4.363, 9.728, 5.741], [7.372, 4.572, 2.607], [4.162, 7.331, 6.729], [3.923, 0.92, 6.636], [4.246, 3.89, 6.788], [0.007, 10.014, 4.574], [7.73, 1.791, 9.6], [0.565, 4.99, 6.517], [5.907, 1.449, 0.286]], "Si": [[9.209, 7.323, 5.743], [8.194, 5.512, 1.591], [8.238, 6.225, 8.479], [5.113, 11.016, 6.316], [3.28, 5.873, 10.242], [0.943, 3.414, 6.881], [9.824, 10.774, 7.943], [10.243, 11.049, 3.804], [7.499, 3.57, 3.995], [1.473, 8.21, 10.65], [5.844, 8.789, 1.227], [10.99, 1.256, 10.231], [5.049, 2.371, 3.09], [7.489, 7.732, 3.361], [7.472, 1.401, 11.107], [7.889, 0.648, 5.686], [4.282, 0.81, 8.255], [9.736, 3.232, 0.641], [2.47, 11.202, 10.445], [3.405, 8.435, 5.86], [9.868, 8.47, 9.855], [9.449, 10.506, 0.818], [0.34, 9.349, 6.021], [3.545, 3.621, 8.259], [4.807, 0.503, 1.012], [2.653, 6.356, 4.016], [6.247, 6.673, 10.575], [10.555, 2.807, 3.426], [3.46, 3.602, 5.379], [0.042, 5.342, 5.041]], "Y": [[0.969, 5.497, 1.416], [5.058, 5.644, 2.131], [8.815, 2.626, 7.904], [5.741, 6.047, 6.002]]}}, "run_times": ["melt and quench on the learned potential PET-MAD-S 1.6 (with VASP's single points, to correct its pressure), 6 runs (100 atoms): 4,689 to 6,181 s each on 4 vCPUs (AMD EPYC, Intel Xeon).", "r²SCAN+rVV10 relaxation in VASP, 6 runs (100 atoms): 278 to 622 s each on 16 vCPUs (AMD EPYC, Intel Xeon).", "r²SCAN response to a field in VASP, 4 runs (100 atoms): 1,241 to 2,283 s each on 16 vCPUs (AMD EPYC, Intel Xeon).", "r²SCAN+rVV10 force constants in VASP, 4 runs (100 atoms): 629 to 836 s each on 16 vCPUs (AMD EPYC, Intel Xeon).", "r²SCAN+rVV10 elastic constants in VASP, 5 runs (100 atoms): 908 to 1,884 s each on 16 vCPUs (AMD EPYC, Intel Xeon).", "HSE06 levels in VASP, 4 runs (100 atoms): 142 to 246 s each on 16 vCPUs (AMD EPYC).", "r²SCAN optical spectrum in VASP, 4 runs (100 atoms): 540 to 704 s each on 16 vCPUs (AMD EPYC).", "r²SCAN response to a field in VASP (again, by damped steps, as the Born charges had missed their sum rule), 2 runs (100 atoms): 1,736 to 3,358 s each on 16 vCPUs (AMD EPYC, Intel Xeon).", "r²SCAN+rVV10 elastic constants in VASP, with no result: 735 s on 16 vCPUs (Intel Xeon)."]}